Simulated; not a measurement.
{"formula": "K3Na2BiF9", "space_group": "P-3m1", "property": "magnetic ground state among collinear orders", "method": {"name": "r²SCAN", "program": "dft", "known_error": "On insulators without a U in our tests, it told rightly whether a magnet has a net moment or is an antiferromagnet in 124 of 135, missed measured ordered moments by 0.4 μB on average, and gave an order to 9 of 22 that really have none. Its competing phases and elements may have used any of our builds. Put on one zero, their energies agreed within 0.13 meV per atom in nine of ten, but about one magnetic run in fifty ended in another state."}, "notes": ["The moments are spins alone, and a site's is that within a sphere whose radius is about 0.4 of its atom's shortest bond.", "A label such as F2 counts that element's sites, in the structure's order.", "The values leave out spin–orbit coupling."], "caution": "Some of these results are doubtful; see the notes after them.", "structure": {"cell": {"a": 6.105, "c": 7.897}, "sites": [["K", "1a", 0, 0, 0], ["K", "2d", "1/3", "2/3", 0.2368], ["Na", "2d", "1/3", "2/3", 0.8378], ["Bi", "1b", 0, 0, 0.5], ["F", "3e", 0.5, 0, 0], ["F", "6i", 0.1602, 0.8398, 0.6633]], "relaxed_in": "r²SCAN", "starting_structure": "a calculated one from the Alexandria database"}, "values": {"magnetic_order": "antiferromagnetic", "kind_of_order_is_decided_in_this_method": true, "net_moment_μB_per_formula_unit": 0.0, "site_moments_μB": {"Bi": [0.14, -0.14], "F2": [0.12, -0.12]}, "list_of_orders": [{"order": "the ground state's order (spins opposed in 2/3 of the F2–F2 pairs at 3.17 Å and all at 5.58 Å)", "energy_meV_per_magnetic_atom": -0.7}, {"order": "spins opposed in 2/3 of the F2–F2 pairs at 3.17 Å and none at 5.58 Å", "energy_meV_per_magnetic_atom": -0.7}, {"order": "spins opposed in none of the F2–F2 pairs at 3.17 Å and all at 5.58 Å", "energy_meV_per_magnetic_atom": -0.2}, {"order": "parallel spins", "energy_meV_per_magnetic_atom": 0}]}, "ground_state": {"method": "r²SCAN", "program": "dft", "energy_above_hull_meV_per_atom": 82}, "notes_on_the_results": {"notes": ["By their coarse meshes of k-points, the list's energies can be several meV off.", "Spins are parallel out to 3.09 Å, and opposed in 2/3 of the F2–F2 pairs at 3.17 Å and in none at 4.26 Å. Each spin is spread over several atoms or lies between them. The spin density's absolute value adds up to 1.09 μB per formula unit, and the moments within atomic spheres, without their signs, to 0.85. The state that counts as parallel spins has a net moment of 1.00 μB per formula unit.", "This is the lowest state found from eight collinear starts. The list's distances and energies, per magnetic atom, are from rougher runs with fewer k-points, on the structure relaxed from parallel spins. With the full k-points, and relaxed only where that promised a gain, this state lies 0.7 meV per magnetic atom below parallel spins. Relaxing this order promised next to no gain, so its structure is the one to which the parallel start relaxed. The list leaves out the starts that lost their opposed spins, or that were compared only on other k-points. The atoms that count as magnetic here are all of the Bi and 2/3 of the F.", "Where a spin is spread over several atoms, as here, the gap in r²SCAN was typically about half of HSE06's in our tests.", "By the formula's charges, its Bi has a partly filled s shell, so in the real crystal those ions may split into two valences, and have no moments. In our tests the lowest forms of BaBiO₃, SrBiO₃ and BiO₂ had two Bi sites and no moments."]}}